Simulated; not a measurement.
{"formula": "Sr12Ga6Al", "space_group": "Im-3", "property": "relaxed structure and formation energy", "method": {"name": "r²SCAN", "program": "dft", "known_error": "On alloys and other crystals with few anions or none in our tests, it missed measured formation enthalpies by 0.05 eV per atom and volumes by 1.5% on average. Its competing phases and elements may have used any of our builds. Put on one zero, their energies agreed within 0.13 meV per atom in nine of ten, but about one magnetic run in fifty ended in another state."}, "notes": ["A learned potential took the relaxation's first steps, and DFT finished it. No distortion of lower symmetry was looked for, except any that an order of spins or orbitals brings, so the crystal may be unstable against one.", "The hull is built from a list of measured and predicted phases of these elements, in the same method. Most of those were relaxed by a learned potential and then loosely by DFT, which in a few left the potential's cell as it was.", "The states at the Fermi level are averaged over about 0.1 eV.", "The formation energy is relative to fcc Sr (ferromagnetic in r²SCAN, unlike the real metal; the moments lower that metal by about 8 meV per Sr atom), α-Ga and fcc Al.", "Our list of phases has no other structure of this formula, so none was compared."], "caution": "Some of these results are doubtful; see the notes after them.", "structure": {"cell": {"a": 11.198}, "sites": [["Sr", "24g", 0, 0.1852, 0.2952], ["Ga", "12e", 0.1116, 0, 0.5], ["Al", "2a", 0, 0, 0]], "relaxed_in": "r²SCAN", "before_relaxation": {"source": "a calculated one from the Alexandria database", "space_group": "Im-3", "cell": {"a": 11.199}, "sites": [["Sr", "24g", 0, 0.1851, 0.2925], ["Ga", "12e", 0.1156, 0, 0.5], ["Al", "2a", 0, 0, 0]]}}, "values": {"formation_energy_eV_per_atom": -0.264, "energy_above_hull_meV_per_atom": 89, "cohesive_energy_eV_per_atom": 2.48, "band_gap_eV": 0.0, "states_at_fermi_level_per_eV_per_atom": 0.96, "unenhanced_sommerfeld_coefficient_mJ_per_K2_per_mol_of_atoms": 2.26, "density_g_per_cm3": 3.54, "volume_Å3_per_atom": 36.95, "magnetic_order": "ferromagnetic", "kind_of_order_is_decided_in_this_method": true, "net_moment_μB_per_formula_unit": 3.57, "dimensions_of_bonding": 3, "is_polar": false, "nearest_neighbours_Å": {"Ga–Ga": 2.5, "Sr–Ga": 3.23, "Sr–Al": 3.9}, "neighbours": {"Sr": "3 Ga (1 at 3.23 and 2 at 3.34 Å), 1 Al at 3.90 Å and 9 Sr (4 at 4.09, 1 at 4.15 and 4 at 4.21 Å) [1 more Ga at 4.08 Å]", "Ga": "1 Ga at 2.50 Å and 6 Sr (2 at 3.23 and 4 at 3.34 Å)", "Al": "12 Sr at 3.90 Å [icosahedron]"}, "lowest_mixture_of_other_formulas": [{"formula": "Sr8Ga7", "space_group": "P2_13", "share_of_atoms": 0.677, "formation_energy_eV_per_atom": -0.481, "structure_is_from": "the Materials Project"}, {"formula": "Sr", "share_of_atoms": 0.21}, {"formula": "Sr8Al7", "space_group": "P2_13", "share_of_atoms": 0.113, "formation_energy_eV_per_atom": -0.244, "structure_is_from": "the Materials Project"}], "energy_above_that_mixture_meV_per_atom": 89}, "notes_on_the_results": {"notes": ["DFT often gives a metal weak moments that the real one lacks, so this one's may not be real."]}, "run_times": {"relaxation_and_ground_state": ["The learned potential PET-MAD, first guess at the structure, which DFT may not use (19 atoms): 8 s on 4 vCPUs (AMD EPYC).", "r²SCAN single point, 2 runs (19 atoms): 13 s (4×4×4 k-mesh, light settings) and 34 s (3×3×3 k-mesh, spin-polarised) on 4 vCPUs (Intel Xeon).", "r²SCAN single point, 7 runs (spin-polarised, light settings): from 7 s to 1.7 min (both of those: 19 atoms, 4×4×4 k-mesh) on 16 vCPUs, summing to 3.7 min.", "r²SCAN relaxation, 5 runs (19 atoms): from 11 s (5×5×5 k-mesh, 3 steps) to 46 s (4×4×4 k-mesh, spin-polarised, 5 steps) on 16 vCPUs, summing to 2.1 min.", "r²SCAN single point with band energies (19 atoms, 5×5×5 k-mesh, bands at 38 k-points, spin-polarised): 20 s on 16 vCPUs (AMD EPYC).", "Together these used 1.7 vCPU-hours."]}}